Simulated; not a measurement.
{"material": "amorphous Nb₂O₅", "defect": "Bi in place of Nb", "method": "These results are calculated by density functional theory, in the hybrid HSE06 unless a key names another functional. The film is modelled by 6 periodic cells, with no surface, which were chosen from 8 for a low energy and a wide gap. First the learned potential PET-MAD-S 1.6 quenched them from the melt at about 60 K/ps, with springs to keep hot anions from pairing. r²SCAN then aged each by keeping whichever of over 100 local disturbances lowered it, and r²SCAN+rVV10 relaxed it to zero stress. Plain r²SCAN then relaxed its atoms once more. Each site is a random Nb atom of a cell. The film only relaxes about the defect, and isn't melted or annealed with it, so an impurity that was there during growth may be bonded otherwise. Our plane-wave PAW DFT code relaxed each charge at fixed volume and spin, first in r²SCAN (500 eV) from distorted starts and from the neighbouring charges' structures, and then in HSE06 (450 eV) from the best of those, at Γ. Spin–orbit coupling and zero-point motion are left out. Charged cells have Kumagai and Oba's correction, and vertical levels that of Gake et al., both in our own code, with the film's dielectric constants from perturbation theory in r²SCAN, at Γ in one to three of its cells.", "known_error": "In our tests, mostly on vacancies, H and main-group guests in oxides and nitrides, a site's thermodynamic level in HSE06 moved by 0.05 eV in VASP at the same structures (root mean square), by 0.2 in a cell four times as large, and by 0.2 with 60% more starts, which moved a mean of six sites by 0.1. Most hardly moved, and a few by 1 eV or more. Those starts moved HSE06's vertical levels by 0.4 eV, and formation energies in both HSE06 and r²SCAN by 0.2, apart from two sites in Si₃N₄. Where we compared them, HSE06's gaps of such cells lay from about 1.5 eV under measured ones (SiO₂ and AlN) to about 1 over (Nb₂O₅), so whether a level near an edge is in a real film's gap isn't settled.", "check_against_measurements": "In HSE06, eleven vertical levels in amorphous oxides were 0.9 eV from measured absorption, photoemission and detrapping energies (root mean square), which misses our bar of 0.6, though an absorption also has the attraction that these leave out. The error in a change was 1.2 eV, against 2.1 for predicting none. HSE06's thermodynamic levels in two silicate glasses failed against redox potentials in melts: under 80% of pairs were in order, and changes were worse than predicting none. A melt compensates each charge and these cells don't, and the errors follow the defect's charge, by about 1 eV for each unit.", "warnings": ["Some of these results are doubtful; see the notes after them."], "definitions": "A level is the Fermi level at which two relaxed charges are equal in energy, whatever barrier lies between them. A vertical level keeps the atoms of its first charge, and has no attraction between electron and hole. Each method's edges are its own highest filled and lowest empty levels of the same cell with nothing added. They can be tail states, and they and the film's own traps can lie on the miscoordinated atoms that a fast quench leaves. U is the level at which a charge gains an electron less that at which it loses one. It is given only at sites where every carrier is on or beside the defect, and the spin on the Bi changes in both steps with no bond between anions made or broken, so its mean needn't be the difference of the mean levels. A carrier counts as spread if under about half of it lies in a sphere of 15 atoms' volume. So small a cell can't hold a shallow, hydrogen-like state. A state with no unpaired electron is spin-restricted. Each method has its own state of each charge, which is the lowest that it found, except that one with a spread carrier has to be 0.7 eV lower to count, and one with a carrier trapped elsewhere 0.5 eV. Charges that weren't tried can be lower, as the film itself can trap further carriers. A bond is any contact within 0.45 Å of the covalent radii's sum that no third atom bridges at over 80°. Formation energies have the Fermi level at the method's own valence edge, and exchange atoms with rhombohedral Bi and bcc Nb. They leave out what the glass itself gained, where undoing the defect shows a gain. If the Bi held all the change, its formal valence would be the charge plus 5. An atom's spin or share is that in its Voronoi cell.", "charges_tried": ["+1", "0", "−1", "−2", "−3"], "site": "2 of 6", "place_angstrom": [10.67, 5.27, 5.07], "bonds_of_the_Nb_that_was_there_in_r2scan": "O at 1.85, O at 1.94, O at 1.99, O at 2.01, O at 2.04, O at 2.05 Å", "the_host_cells_atoms_by_number_of_bonds_in_r2scan": {"Nb": {"4": 1, "5": 5, "6": 20, "7": 4}, "O": {"2": 50, "3": 23, "4": 2}}, "structure_before_relaxing_made_from_the_r2scan_host": {"lattice_angstrom": [[11.391, -0.51, 0.042], [-0.488, 11.584, 0.526], [0.043, 0.534, 10.915]], "positions_angstrom": {"Nb1": [5.26, 10.96, 2.83], "Nb2": [8.76, 9.0, 11.28], "Nb3": [1.95, 8.01, 8.81], "Nb4": [6.69, 5.4, 1.23], "Nb5": [4.83, 7.76, 6.17], "Nb6": [0.37, 0.76, 4.22], "Nb7": [-0.12, 10.13, 8.88], "Nb8": [10.24, 8.6, 3.94], "Nb9": [6.65, 6.08, 8.39], "Nb10": [3.52, 9.68, 0.13], "Nb11": [10.43, 5.07, 1.25], "Nb12": [1.67, 3.04, 1.54], "Nb13": [6.79, 10.19, 5.58], "Nb14": [8.67, 8.37, 7.57], "Nb15": [6.38, 10.34, 8.86], "Nb16": [2.92, 10.44, 4.98], "Nb17": [6.58, 2.56, 7.84], "Nb18": [9.64, 4.57, 8.52], "Nb19": [7.45, 6.84, 4.54], "Nb20": [3.63, 2.32, 9.85], "Nb21": [2.87, 5.06, 4.37], "Nb22": [8.82, 2.01, 4.93], "Nb23": [0.56, 8.46, 0.79], "Nb24": [5.5, 2.83, 3.35], "Nb25": [8.36, 11.47, 2.32], "Nb26": [11.1, 1.34, 9.71], "Nb27": [3.59, 5.12, 7.64], "Nb28": [3.33, 1.75, 6.16], "Nb29": [3.07, 6.44, 1.17], "O30": [2.12, 3.67, 3.23], "O31": [10.57, 5.36, 3.07], "O32": [6.5, 6.59, 6.31], "O33": [5.41, 2.52, 9.53], "O34": [3.23, 4.17, 9.18], "O35": [8.13, 2.49, 6.68], "O36": [4.93, 9.71, 1.4], "O37": [3.04, 1.72, 8.12], "O38": [1.25, 2.47, 10.36], "O39": [4.11, 1.92, 4.41], "O40": [6.8, 0.62, 8.24], "O41": [-0.38, 12.03, 8.93], "O42": [7.72, 4.2, 8.6], "O43": [3.11, 11.46, 6.59], "O44": [9.39, 8.85, 9.34], "O45": [6.4, 5.88, 10.19], "O46": [10.06, 7.05, 0.84], "O47": [3.05, 3.86, 6.32], "O48": [1.02, 10.76, 4.89], "O49": [2.6, 4.69, 0.88], "O50": [3.16, 7.76, 10.23], "O51": [10.87, 7.31, 5.12], "O52": [7.07, 10.4, 3.59], "O53": [5.46, 1.19, 2.3], "O54": [9.95, 3.49, 4.77], "O55": [3.2, 8.7, 5.53], "O56": [7.1, 2.83, 4.18], "O57": [0.13, 9.07, 2.55], "O58": [0.27, 8.11, 9.55], "O59": [9.91, 10.48, 4.14], "O60": [1.52, 9.55, 7.83], "O61": [5.31, 2.24, 6.65], "O62": [1.63, 9.46, -0.65], "O63": [8.53, 4.79, 1.21], "O64": [10.33, 0.9, 5.34], "O65": [8.23, 8.64, 5.63], "O66": [2.51, 8.48, 1.42], "O67": [8.92, 9.64, 1.8], "O68": [7.43, 10.2, 10.33], "O69": [8.78, 7.67, 3.35], "O70": [0.76, 1.55, 2.6], "O71": [7.28, 0.09, 0.97], "O72": [0.87, 6.56, 0.96], "O73": [1.09, 5.4, 5.1], "O74": [6.99, 8.11, 8.61], "O75": [4.61, 4.4, 3.96], "O76": [5.0, 10.75, 4.81], "O77": [10.25, 2.72, 8.81], "O78": [8.63, 6.44, 7.97], "O79": [8.7, 5.75, 5.27], "O80": [7.81, 10.2, 7.48], "O81": [2.1, 6.42, 7.87], "O82": [5.89, 3.76, 1.67], "O83": [7.66, 0.34, 5.22], "O84": [1.57, 1.62, 5.44], "O85": [11.38, 3.4, 1.16], "O86": [4.6, 9.93, 9.5], "O87": [5.85, 8.23, 4.63], "O88": [6.75, 5.88, 3.15], "O89": [10.29, 5.29, 10.01], "O90": [3.28, 10.69, 3.16], "O91": [3.26, 12.01, 11.03], "O92": [10.66, 4.99, 7.04], "O93": [3.22, 2.21, 0.83], "O94": [5.49, 4.56, 7.73], "O95": [4.72, 6.9, 8.0], "O96": [9.01, 1.27, 3.03], "O97": [2.77, 6.39, 3.11], "O98": [7.49, 7.8, 11.74], "O99": [4.89, 6.36, 1.27], "O100": [3.78, 6.2, 5.74], "O101": [10.0, 0.47, 0.26], "O102": [10.79, 9.83, 10.94], "O103": [10.41, 9.2, 7.25], "O104": [5.49, 9.49, 6.96], "Bi105": [10.67, 5.27, 5.07]}}, "gap_in_hse06_ev": 4.24, "gap_in_r2scan_ev": 3.14, "levels": [{"charges": "+1/0", "above_valence_edge_in_hse06_ev": 0.88, "below_conduction_edge_in_hse06_ev": 3.37, "above_valence_edge_in_r2scan_ev": 0.29, "notes_on_hse06": ["Here the spin changes on the atoms beside the Bi, and hardly on the Bi itself."]}, {"charges": "0/−1", "above_valence_edge_in_hse06_ev": 2.6, "below_conduction_edge_in_hse06_ev": 1.65, "above_valence_edge_in_r2scan_ev": 1.88}, {"charges": "−1/−2", "above_valence_edge_in_hse06_ev": 1.53, "below_conduction_edge_in_hse06_ev": 2.71, "above_valence_edge_in_r2scan_ev": 0.84}, {"charges": "−2/−3", "above_valence_edge_in_hse06_ev": 3.83, "below_conduction_edge_in_hse06_ev": 0.41, "above_valence_edge_in_r2scan_ev": 3.22, "notes_on_hse06": ["Here a carrier lies mainly on the film's atoms beyond the defect's first neighbours at charge −3, in a trap that the film has anyway or that the defect made."]}, {"charges": "0/−2", "above_valence_edge_in_hse06_ev": 2.07, "below_conduction_edge_in_hse06_ev": 2.18, "above_valence_edge_in_r2scan_ev": 1.36}], "vertical_levels": [{"from_charge": "+1", "to_charge": "0", "above_valence_edge_in_hse06_ev": 2.45, "below_conduction_edge_in_hse06_ev": 1.79}, {"from_charge": "0", "to_charge": "−1", "above_valence_edge_in_hse06_ev": 3.95, "below_conduction_edge_in_hse06_ev": 0.3}, {"from_charge": "−1", "to_charge": "0", "above_valence_edge_in_hse06_ev": 0.98, "below_conduction_edge_in_hse06_ev": 3.26}, {"from_charge": "−1", "to_charge": "−2", "above_valence_edge_in_hse06_ev": 2.74, "below_conduction_edge_in_hse06_ev": 1.5}, {"from_charge": "−2", "to_charge": "−1", "above_valence_edge_in_hse06_ev": 0.53, "below_conduction_edge_in_hse06_ev": 3.71}], "u_by_charge_in_hse06_ev": {"−1": -1.06}, "states_in_hse06": [{"charge": "+1", "unpaired_electrons": 1, "carriers": "on or beside the defect", "lowest_of_the_charges_tried_at_fermi_levels": "below 0.88 eV", "formation_energy_in_r2scan_ev": 7.39, "correction_included_in_hse06_ev": 0.06, "bonds_of_the_added_Bi": "O at 2.03, O at 2.03, O at 2.05, O at 2.07, O at 2.11, O at 2.12 Å", "atoms_with_most_spin": [{"atom": "O73", "spin": 0.91, "from_the_added_atom_angstrom": 2.1, "bonds": "Bi at 2.12, Nb at 2.17 Å"}], "other_minima": [{"uncorrected_energy_over_this_in_hse06_ev": -0.48, "unpaired_electrons": 1, "carriers": "some trapped elsewhere in the film"}, {"uncorrected_energy_over_this_in_hse06_ev": 0.49, "unpaired_electrons": 1}], "unpaired_electrons_tried_in_either_method": [1], "starts": {"HSE06": 4, "r²SCAN": 16}, "largest_force_ev_per_angstrom": 0.021, "relaxed_positions_of_atoms_that_moved_over_0.15_angstrom": {"Nb4": [6.52, 5.55, 1.16], "Nb8": [10.37, 8.63, 4.04], "Nb21": [3.14, 4.53, 4.46], "Nb24": [5.58, 2.94, 3.28], "Nb25": [8.2, 11.5, 2.28], "Nb28": [3.25, 1.78, 6.29], "Nb29": [2.89, 6.42, 1.43], "O38": [1.16, 2.45, 10.48], "O39": [3.95, 2.63, 4.52], "O43": [3.18, 11.61, 6.35], "O47": [2.9, 3.89, 6.41], "O50": [3.17, 7.96, 10.26], "O51": [10.98, 7.34, 5.26], "O53": [5.29, 1.21, 2.57], "O60": [1.55, 9.66, 7.94], "O62": [1.59, 9.56, -0.5], "O67": [8.76, 9.69, 1.75], "O69": [8.94, 7.68, 3.44], "O71": [7.08, 0.21, 1.04], "O73": [1.33, 5.53, 5.09], "O75": [4.77, 4.7, 3.64], "O76": [4.96, 10.59, 4.78], "O82": [6.08, 3.76, 1.63], "O88": [6.87, 6.02, 3.06], "O92": [10.82, 4.92, 7.06], "O97": [2.7, 6.14, 3.2], "O100": [3.89, 6.03, 5.74], "O101": [9.84, 0.49, 0.23]}}, {"charge": "0", "unpaired_electrons": 0, "lowest_of_the_charges_tried_at_fermi_levels": "above 0.88 eV and below 2.07 eV", "formation_energy_in_r2scan_ev": 7.69, "bonds_of_the_added_Bi": "O at 1.98, O at 2.03, O at 2.06, O at 2.07, O at 2.08, O at 2.12 Å", "unpaired_electrons_tried_in_either_method": [0], "starts": {"HSE06": 2, "r²SCAN": 14}, "largest_force_ev_per_angstrom": 0.017, "relaxed_positions_of_atoms_that_moved_over_0.15_angstrom": {"O51": [11.0, 7.4, 5.17]}}, {"charge": "−1", "unpaired_electrons": 1, "carriers": "on or beside the defect", "formation_energy_in_r2scan_ev": 9.56, "correction_included_in_hse06_ev": -0.01, "bonds_of_the_added_Bi": "O at 2.09, O at 2.10, O at 2.18, O at 2.23, O at 2.25, O at 2.36 Å", "atoms_with_most_spin": [{"atom": "Bi105", "spin": 0.22}, {"atom": "O79", "spin": 0.2, "from_the_added_atom_angstrom": 2.2, "bonds": "Nb at 1.84, Bi at 2.18 Å"}, {"atom": "O51", "spin": 0.16, "from_the_added_atom_angstrom": 2.4, "bonds": "Nb at 1.79, Bi at 2.36 Å"}, {"atom": "O73", "spin": 0.14, "from_the_added_atom_angstrom": 2.1, "bonds": "Nb at 1.85, Bi at 2.09 Å"}], "unpaired_electrons_tried_in_either_method": [1], "starts": {"HSE06": 2, "r²SCAN": 16}, "largest_force_ev_per_angstrom": 0.029, "relaxed_positions_of_atoms_that_moved_over_0.15_angstrom": {"Nb1": [5.39, 11.1, 2.77], "Nb3": [2.11, 7.97, 8.62], "Nb5": [4.64, 7.84, 6.06], "Nb7": [-0.19, 10.01, 8.64], "Nb8": [10.2, 8.68, 3.6], "Nb10": [3.58, 9.75, 0.25], "Nb15": [6.3, 10.16, 8.84], "Nb16": [2.96, 10.51, 4.72], "Nb17": [6.61, 2.33, 7.86], "Nb18": [9.54, 3.95, 8.62], "Nb19": [7.31, 6.95, 4.53], "Nb23": [0.65, 8.52, 0.59], "Nb24": [5.56, 2.92, 3.45], "Nb25": [8.5, 11.45, 2.4], "Nb26": [11.14, 0.66, 9.72], "Nb27": [3.16, 5.02, 7.66], "O30": [2.3, 3.63, 3.27], "O31": [10.54, 5.27, 2.92], "O32": [6.23, 6.71, 6.37], "O33": [5.34, 2.65, 9.41], "O34": [2.83, 3.97, 9.11], "O35": [8.25, 2.34, 6.84], "O37": [3.24, 1.56, 8.03], "O38": [1.36, 1.74, 9.95], "O40": [6.6, 0.45, 8.18], "O41": [-0.48, 11.84, 8.48], "O42": [7.54, 4.11, 8.46], "O43": [3.11, 11.42, 6.45], "O45": [6.56, 5.84, 10.22], "O46": [10.08, 7.14, 0.72], "O48": [1.07, 10.85, 4.74], "O50": [2.94, 7.58, 10.22], "O51": [11.01, 7.64, 4.8], "O53": [5.56, 1.32, 2.3], "O55": [3.18, 8.73, 5.07], "O57": [0.14, 9.26, 2.25], "O58": [0.36, 8.31, 9.6], "O59": [9.93, 10.53, 3.99], "O61": [5.37, 2.47, 6.65], "O62": [1.76, 9.66, -0.55], "O63": [8.51, 4.96, 1.25], "O70": [0.71, 1.68, 2.67], "O74": [6.77, 8.02, 8.64], "O75": [4.67, 4.41, 4.17], "O77": [10.15, 2.2, 9.05], "O78": [8.53, 6.45, 7.84], "O79": [8.37, 5.66, 5.3], "O81": [1.72, 6.28, 7.93], "O86": [4.6, 9.81, 9.66], "O88": [6.59, 6.06, 3.11], "O89": [10.02, 4.94, 10.02], "O90": [3.31, 10.87, 2.96], "O91": [3.52, 12.1, 11.07], "O92": [10.5, 4.51, 7.23], "O93": [2.93, 2.18, 0.67], "O94": [4.96, 5.3, 8.1], "O95": [3.79, 7.96, 7.77], "O99": [4.89, 6.43, 1.1], "O100": [3.62, 6.21, 5.89], "O101": [10.23, 0.31, 0.5], "O102": [10.73, 10.1, 10.69], "O103": [10.33, 8.88, 7.1], "Bi105": [10.52, 5.35, 5.14]}}, {"charge": "−2", "unpaired_electrons": 0, "carriers": "on or beside the defect", "lowest_of_the_charges_tried_at_fermi_levels": "above 2.07 eV and below 3.83 eV", "formation_energy_in_r2scan_ev": 10.41, "correction_included_in_hse06_ev": 0.04, "bonds_of_the_added_Bi": "O at 2.12, O at 2.15, O at 2.30, O at 2.32, O at 2.41 Å", "other_minima": [{"uncorrected_energy_over_this_in_hse06_ev": 0.23, "unpaired_electrons": 0}], "unpaired_electrons_tried_in_either_method": [0, 2], "starts": {"HSE06": 3, "r²SCAN": 34}, "largest_force_ev_per_angstrom": 0.025, "relaxed_positions_of_atoms_that_moved_over_0.15_angstrom": {"Nb1": [5.42, 11.12, 2.77], "Nb3": [2.08, 7.97, 8.6], "Nb5": [4.62, 7.86, 6.06], "Nb7": [-0.21, 10.01, 8.62], "Nb8": [10.27, 8.7, 3.6], "Nb10": [3.6, 9.75, 0.28], "Nb15": [6.3, 10.14, 8.86], "Nb16": [2.97, 10.54, 4.69], "Nb17": [6.59, 2.31, 7.86], "Nb18": [9.51, 3.87, 8.67], "Nb20": [3.56, 2.22, 9.74], "Nb23": [0.67, 8.52, 0.59], "Nb24": [5.55, 2.93, 3.47], "Nb25": [8.53, 11.45, 2.43], "Nb26": [11.14, 0.62, 9.75], "Nb27": [3.14, 5.03, 7.66], "O30": [2.44, 3.61, 3.23], "O31": [10.56, 5.24, 2.94], "O32": [6.18, 6.77, 6.43], "O33": [5.33, 2.67, 9.4], "O34": [2.81, 3.97, 9.11], "O35": [8.25, 2.31, 6.88], "O36": [5.1, 9.77, 1.44], "O37": [3.23, 1.56, 8.02], "O38": [1.36, 1.72, 9.92], "O40": [6.56, 0.43, 8.2], "O41": [-0.49, 11.85, 8.48], "O42": [7.51, 4.1, 8.45], "O44": [9.31, 8.73, 9.28], "O45": [6.59, 5.84, 10.22], "O48": [1.11, 10.96, 4.69], "O50": [2.88, 7.55, 10.19], "O51": [11.22, 7.88, 4.79], "O53": [5.56, 1.32, 2.28], "O55": [3.14, 8.77, 5.07], "O57": [0.19, 9.32, 2.19], "O58": [0.34, 8.32, 9.6], "O59": [9.95, 10.56, 3.98], "O61": [5.36, 2.45, 6.63], "O62": [1.77, 9.67, -0.53], "O63": [8.5, 4.98, 1.29], "O65": [8.06, 8.6, 5.65], "O69": [8.84, 7.48, 3.53], "O70": [0.69, 1.78, 2.7], "O71": [7.47, 0.14, 1.02], "O73": [1.15, 5.21, 5.03], "O74": [6.79, 8.02, 8.66], "O75": [4.74, 4.4, 4.25], "O76": [5.0, 10.86, 4.69], "O77": [10.07, 2.1, 9.12], "O78": [8.51, 6.44, 7.78], "O79": [8.1, 5.48, 5.25], "O81": [1.69, 6.28, 7.89], "O82": [5.89, 3.88, 1.8], "O85": [11.49, 3.46, 1.08], "O86": [4.6, 9.77, 9.7], "O87": [5.75, 8.35, 4.6], "O88": [6.53, 6.18, 3.05], "O89": [9.96, 4.89, 10.06], "O90": [3.35, 10.85, 2.91], "O91": [3.54, 12.11, 11.05], "O92": [10.52, 4.37, 7.32], "O93": [2.91, 2.15, 0.66], "O94": [4.94, 5.3, 8.12], "O95": [3.76, 7.98, 7.78], "O97": [2.92, 6.35, 3.11], "O99": [4.89, 6.45, 1.02], "O100": [3.59, 6.23, 5.89], "O101": [10.3, 0.28, 0.57], "O102": [10.72, 10.11, 10.68], "O103": [10.3, 8.88, 7.1], "Bi105": [10.51, 5.36, 5.25]}}, {"charge": "−3", "unpaired_electrons": 1, "carriers": "some trapped elsewhere in the film", "lowest_of_the_charges_tried_at_fermi_levels": "above 3.83 eV", "formation_energy_in_r2scan_ev": 13.63, "correction_included_in_hse06_ev": -0.01, "bonds_of_the_added_Bi": "O at 2.11, O at 2.14, O at 2.30, O at 2.31, O at 2.44 Å", "atoms_with_most_spin": [{"atom": "Nb17", "spin": 0.56, "from_the_added_atom_angstrom": 5.6, "bonds": "O at 1.76, O at 1.97, O at 2.03, O at 2.05, O at 2.10 Å"}, {"atom": "Nb15", "spin": 0.15, "from_the_added_atom_angstrom": 7.4, "bonds": "O at 1.83, O at 1.83, O at 1.95, O at 1.99, O at 2.23, O at 2.28 Å"}, {"atom": "Nb20", "spin": 0.1, "from_the_added_atom_angstrom": 7.3, "bonds": "O at 1.82, O at 1.89, O at 1.95, O at 1.99, O at 2.02, O at 2.25 Å"}], "other_minima": [{"uncorrected_energy_over_this_in_hse06_ev": 0.31, "unpaired_electrons": 1}], "unpaired_electrons_tried_in_either_method": [1], "starts": {"HSE06": 3, "r²SCAN": 44}, "largest_force_ev_per_angstrom": 0.014, "relaxed_positions_of_atoms_that_moved_over_0.15_angstrom": {"Nb1": [5.43, 11.12, 2.77], "Nb3": [2.1, 7.98, 8.61], "Nb5": [4.62, 7.87, 6.06], "Nb7": [-0.2, 10.0, 8.62], "Nb8": [10.28, 8.68, 3.61], "Nb10": [3.6, 9.76, 0.29], "Nb15": [6.3, 10.21, 8.85], "Nb16": [2.98, 10.56, 4.7], "Nb17": [6.55, 2.37, 7.87], "Nb18": [9.52, 3.86, 8.62], "Nb20": [3.53, 2.23, 9.76], "Nb22": [8.85, 1.98, 5.08], "Nb23": [0.66, 8.51, 0.58], "Nb24": [5.55, 2.92, 3.48], "Nb25": [8.54, 11.44, 2.46], "Nb26": [11.13, 0.61, 9.75], "Nb27": [3.15, 5.04, 7.67], "O30": [2.38, 3.63, 3.25], "O31": [10.57, 5.2, 2.89], "O32": [6.18, 6.77, 6.42], "O33": [5.27, 2.64, 9.43], "O34": [2.79, 3.99, 9.11], "O35": [8.34, 2.35, 6.88], "O36": [5.09, 9.75, 1.47], "O37": [3.18, 1.57, 8.02], "O38": [1.35, 1.71, 9.95], "O40": [6.58, 0.43, 8.19], "O41": [-0.48, 11.84, 8.48], "O42": [7.53, 4.13, 8.44], "O44": [9.34, 8.7, 9.27], "O45": [6.58, 5.82, 10.21], "O46": [10.1, 7.14, 0.73], "O48": [1.11, 10.97, 4.71], "O50": [2.9, 7.52, 10.19], "O51": [11.24, 7.88, 4.79], "O53": [5.56, 1.32, 2.28], "O55": [3.15, 8.79, 5.08], "O57": [0.19, 9.31, 2.19], "O58": [0.35, 8.31, 9.59], "O59": [9.96, 10.54, 3.99], "O61": [5.3, 2.45, 6.63], "O62": [1.77, 9.65, -0.53], "O63": [8.5, 4.97, 1.27], "O64": [10.34, 0.77, 5.41], "O65": [8.08, 8.58, 5.63], "O67": [8.89, 9.48, 1.86], "O69": [8.88, 7.42, 3.55], "O70": [0.67, 1.77, 2.7], "O71": [7.46, 0.13, 1.04], "O74": [6.81, 8.0, 8.66], "O75": [4.73, 4.4, 4.24], "O76": [5.01, 10.86, 4.69], "O77": [10.09, 2.1, 9.11], "O78": [8.52, 6.44, 7.73], "O79": [8.04, 5.43, 5.22], "O81": [1.7, 6.3, 7.88], "O82": [5.91, 3.88, 1.81], "O85": [11.49, 3.45, 1.02], "O86": [4.6, 9.79, 9.72], "O87": [5.75, 8.35, 4.61], "O88": [6.54, 6.21, 3.03], "O89": [9.96, 4.88, 10.02], "O90": [3.35, 10.86, 2.93], "O91": [3.55, 12.11, 11.08], "O92": [10.54, 4.37, 7.28], "O93": [2.89, 2.15, 0.69], "O94": [4.94, 5.3, 8.12], "O95": [3.78, 7.99, 7.79], "O97": [2.94, 6.36, 3.12], "O99": [4.89, 6.45, 1.01], "O100": [3.6, 6.24, 5.89], "O101": [10.28, 0.26, 0.57], "O102": [10.72, 10.1, 10.68], "O103": [10.32, 8.9, 7.09], "Bi105": [10.48, 5.35, 5.2]}}], "notes_on_the_results": {"warnings": ["A later check found that this learned potential's quench tends to leave Nb₂O₅ too open. We haven't tested how that affects the defects."]}}